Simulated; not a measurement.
{"formula": "Sc4PtAgAu2", "space_group": "R-3m", "property": "optical response and colour of a metal", "method": {"name": "r²SCAN", "program": "dft", "known_error": "In our tests on 21 metals, its reflectance near 633 nm missed the measured one by 4 percentage points in the median, but by 19 to 28 in copper, TiN and AuAl₂, and in an earlier test by 38 in VN."}, "notes": ["The spectrum is that of independent particles, without local fields or spin–orbit coupling. The free electrons' damping isn't calculated, but taken as 0.1 eV. The transitions between bands are smeared by 0.1 eV, and their lifetimes, which would smooth peaks and dips, are left out.", "A reflectance is a flat surface's at normal incidence, and the colour is that of its mirror reflection in daylight. They and ε are means over polarisations. The film is free-standing and has that mean ε, and the sunlight is AM1.5G. The sphere is far smaller than the wavelength, and a value for a range is a mean over photon energy. The dip is the lowest clear local minimum from 390 to 750 nm, and its place is only rough.", "r²SCAN puts the filled d bands of Au too high, so any transitions from them begin too low, in a true metal by some tenths of an eV.", "The lowest plasmon is taken as the first energy at which ε₁ rises through zero with an ε₂ under 2, or under 5 if that zero is sharp. The strongest peak of energy loss can lie far higher. Over 8 eV ε₁ often grazes zero, so the plasmon can be many eV wide, and another zero could have counted. Its energy hasn't been tested against measurement."], "values": {"unscreened_plasma_energy_of_free_electrons_eV": 4.95, "least_unscreened_plasma_energy_over_polarisations_eV": 4.43, "polarisation_of_plasmon_and_onset": "across c", "lowest_plasmon_eV": 11.8, "interband_onset_eV": null, "reflectance_percent": {"450 nm": 27, "550 nm": 39, "633 nm": 53, "650 nm": 55}, "permittivity_at_633_nm": {"ε1": -4.2, "ε2": 7.0}, "dip_in_reflectance": {"wavelength_nm": 450, "reflectance_percent": 27}, "interband_ε2": {"0.5 eV": 61, "0.75 eV": 46, "1 eV": 22, "1.25 eV": 12, "1.5 eV": 8.2, "2 eV": 6.5, "3 eV": 6.8, "5 eV": 9.4}, "plasmonic_quality_−ε1/ε2_at_633_nm": 0.59, "colour_CIELAB": {"L*": 70, "a*": 9, "b*": 17, "C*": 19}, "sunlight_absorbed_by_an_opaque_piece_percent": 40, "daylight_through_a_10_nm_film_percent": 54, "width_of_hyperbolic_range_eV": 0.0, "absorption_of_a_small_sphere_in_water_um2_per_um3": {"400 to 700 nm": 28, "700 to 1350 nm": 7.2}, "mean_interband_ε2_from_800_to_2500_nm": 27}, "structure": {"cell": {"a": 4.756, "c": 23.357}, "sites": [["Sc", "6c", 0, 0, 0.1198], ["Sc", "6c", 0, 0, 0.3705], ["Pt", "3a", 0, 0, 0], ["Ag", "3b", 0, 0, 0.5], ["Au", "6c", 0, 0, 0.2422]], "relaxed_in": "r²SCAN", "starting_structure": "a calculated one from the Alexandria database"}, "ground_state": {"method": "r²SCAN", "program": "dft", "energy_above_hull_meV_per_atom": 5, "magnetic_order": "none"}, "notes_on_the_results": {"notes": ["The free electrons' plasma energy is 4.95 eV (5.2 across c and 4.4 along c). The plasmon is given for light polarised across c, where the crystal conducts best. That polarisation's ε₁ first rises through zero at 2.39 eV, but with an ε₂ of 4.9 that is too damped to count as a plasmon. With such a loss a zero counts only if its width is under a fifth of its energy, and this one's width is 0.95 eV. The lowest zero that is sharp, or has little loss, is the plasmon at 11.80 eV.", "Up to 8 eV, the mean ε₂ of the transitions between bands has a local peak of 11 at 5.8 eV. For light polarised across c, the ε₂ of the transitions between bands is already over 1 at 0.3 eV, the lowest energy that is looked at, so no onset is given. A clear window, in which it stays under 1 just above the plasmon, is looked for only where the plasmon lies under 5 eV.", "At 633 nm, depending on the polarisation, it reflects 55% across c and 49% along c, a contrast of 6 points.", "Between 0.5 and 5 eV, a small sphere of it in water absorbs with its most prominent peak at 2.24 eV, where its cross-section for each volume is 36 μm² per μm³ and ε is −1.6 + 5.3i for the polarisation that absorbs most. The sphere's plasmon needs ε₁ near −3.5 and a small ε₂.", "From 5.73 eV to 5.80 eV, ε₁ is negative for one polarisation and positive for another. But to count as hyperbolic it has to be larger in size than ε₂ in both, and no such range is 0.05 eV wide. Within that stretch it comes nearest at 5.77 eV, where ε is −0.32 + 11i across c and 0.45 + 12i along c."]}, "run_times": {"this_property": ["r²SCAN single point with independent-particle optics (8 atoms, 500 k-points, 131 bands, k·p interpolation between the k-points): 89 s on 4 vCPUs (AMD EPYC)."]}}